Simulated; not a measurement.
{"formula": "Zr2Ta2Ru", "space_group": "I4/mmm", "property": "plasma frequency and Fermi velocity", "method": {"name": "r²SCAN", "program": "The DFT code and BoltzTraP2 26.3.1", "known_error": "In our tests on 28 metals, its plasma frequencies missed the measured ones by 13% in the median and were mostly too high, most of all in the magnets Fe and FeSn, at 1.7 and 2.6 times the measured."}, "notes": ["BoltzTraP2 interpolated the bands from 528 irreducible k-points. The sums over the Fermi surface are at 300 K, without spin–orbit coupling. The plasma frequency is Drude's, unscreened. All electrons are taken to have one mean free path λ, which isn't calculated. Correlations that make electrons heavier are left out."], "values": {"plasma_frequency_eV": 4.83, "rms_fermi_velocity_1e5_m_per_s": 4.11, "resistivity_times_mean_free_path_1e-16_ohm_m2": 9.27, "lowest_plasma_frequency_eV": 2.71, "highest_plasma_frequency_eV": 5.59, "resistivity_times_mean_free_path_along_best_axis_1e-16_ohm_m2": 6.99, "resistivity_times_mean_free_path_along_worst_axis_1e-16_ohm_m2": 26.6}, "structure": {"cell": {"a": 3.321, "c": 16.891}, "sites": [["Zr", "4e", 0, 0, 0.4049], ["Ta", "4e", 0, 0, 0.2061], ["Ru", "2a", 0, 0, 0]], "relaxed_in": "r²SCAN", "starting_structure": "a calculated one from the Alexandria database"}, "ground_state": {"method": "r²SCAN", "program": "dft", "energy_above_hull_meV_per_atom": 86, "magnetic_order": "none"}, "notes_on_the_results": {"notes": ["The plasma frequency is 5.59 eV in the ab plane and 2.71 along c, with a root mean square of 4.83. On their own k-mesh, these sums have 0.98 states per eV and atom at the Fermi level.", "The resistivity times λ is 6.99 × 10⁻¹⁶ Ω m² in the ab plane and 26.6 along c, with a harmonic mean of 9.27."]}, "run_times": {"this_property": ["r²SCAN single point with band energies, 4 runs (5 atoms, 576 k-points): from 6 s (bands at 87 k-points) to 18 s (bands at 320 k-points) on 4 vCPUs (AMD EPYC), summing to 44 s.", "r²SCAN single point with band energies (5 atoms, 576 k-points, bands at 528 k-points): 6 s on 16 vCPUs (AMD EPYC).", "BoltzTraP2, band interpolation and Boltzmann transport, 3 runs (5 atoms, 5 bands): from 4 s (87 irreducible k-points) to 6 s (528 irreducible k-points) on 4 vCPUs (AMD EPYC), summing to 15 s.", "Together these used 5.5 vCPU-minutes."]}}